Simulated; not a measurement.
{"formula": "ScMgMo", "space_group": "P4/nmm", "property": "electric field gradients and quadrupole couplings", "method": {"name": "r²SCAN", "program": "dft", "known_error": "In our tests on 74 crystals, 83 quadrupole couplings of various elements lay typically 10% from the measured ones, and within 25% four times in five, though small ones can be far off."}, "notes": ["The gradients are for atoms at rest. Vzz is the tensor's principal value of largest size. A coupling is the size of eQVzz/h, for the isotope's tabulated quadrupole moment Q (Stone, IAEA, INDC(NDS)-0833, 2021)."], "caution": "Some of these results are doubtful; see the notes after them.", "structure": {"origin_choice": 2, "cell": {"a": 3.221, "c": 11.75}, "sites": [["Sc", "2c", 0.25, 0.25, 0.2108], ["Mg", "2c", 0.25, 0.25, 0.5901], ["Mo", "2c", 0.25, 0.25, 0.9414]], "relaxed_in": "r²SCAN", "starting_structure": "a calculated one from the Alexandria database"}, "values": {"sites": {"Sc": {"Vzz_1e21_V_per_m2": 0.83, "asymmetry": 0.0, "Vzz_axis": "along c (towards a neighbouring Mo)", "isotope": "45Sc", "quadrupole_coupling_size_MHz": 4.44, "highest_NQR_line_MHz": 0.951}, "Mg": {"Vzz_1e21_V_per_m2": -0.01}, "Mo": {"Vzz_1e21_V_per_m2": 5.61, "asymmetry": 0.0, "isotope": "95Mo", "quadrupole_coupling_size_MHz": 2.99, "highest_NQR_line_MHz": 0.896}}}, "ground_state": {"method": "r²SCAN", "program": "dft", "energy_above_hull_meV_per_atom": 0, "magnetic_order": "none"}, "notes_on_the_results": {"notes": ["At Mg and Mo, a coarser mesh of k-points may change the gradient by up to a quarter, or by 0.04 × 10²¹ V/m² where it is small.", "At Mg the asymmetry comes out as 0.00, and 25Mg's coupling and highest NQR line as 0.025 and 0.007 MHz. Only Vzz is given as a value, and it shows only that the gradient is near zero, since in a metal so small a one may be mostly the k-mesh's noise."]}, "run_times": {"this_property": ["r²SCAN single point with electric field gradients (6 atoms, 3,240 k-points): 8 s on 16 vCPUs (AMD EPYC).", "r²SCAN single point with electric field gradients (6 atoms, 1,536 k-points): 15 s on 4 vCPUs (AMD EPYC).", "Together these used 3.1 vCPU-minutes."]}}